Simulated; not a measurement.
{"formula": "Ag2HgSiO4", "space_group": "Fmm2", "property": "Pockels effect", "method": {"name": "r²SCAN perturbation theory for χ⁽²⁾, the Raman tensors, the Born charges and the vibrations at Γ, in a clamped cell at 0 K and at low optical frequency", "program": "The DFT code, with our own scripts for combining those by Veithen, Gonze and Ghosez's formula", "known_error": "The error of these figures isn't known, since our tests against measurement counted no such run."}, "notes": ["The remaining notes are on the crystal's structure and ground state.", "r²SCAN puts Cu's and Ag's filled d levels too high, so such a compound's gap is typically 0.8 to 1.5 eV too narrow, and can close."], "caution": "Some of these results are doubtful; see the notes after them.", "values": {"largest_r_pm_per_V": null, "largest_n3r_pm_per_V": null, "largest_n3r_over_the_permittivity_along_the_field_pm_per_V": null}, "structure": {"cell": {"a": 6.554, "b": 6.69, "c": 10.486}, "sites": [["Ag", "8b", 0.25, 0.25, 0], ["Hg", "4a", 0, 0, 0.2172], ["Si", "4a", 0, 0, 0.7628], ["O", "8c", 0, 0.1924, 0.6644], ["O", "8d", 0.2049, 0, 0.8502]], "relaxed_in": "r²SCAN", "starting_structure": "a calculated one from the Alexandria database"}, "ground_state": {"method": "r²SCAN", "program": "dft", "energy_above_hull_meV_per_atom": 81, "magnetic_order": "none"}, "notes_on_the_results": {"notes": ["This run failed a check, so its figures are only in these notes, as calculated, and aren't given as values. In r²SCAN the gap is only 0.09 eV, under our limit of 0.3 eV, below which a response of third order may be far off. In r²SCAN the least direct gap is only 0.40 eV, under our limit of 0.7 eV, below which a response of third order depends strongly on the gap, and may not be converged. In r²SCAN the gap is only 0.09 eV, under our limit of 0.1 eV, below which the response to a field may not be converged.", "No r is given. A polar vibration, at 14i cm⁻¹, is too near zero to tell whether the crystal would distort, since for such a vibration a real frequency under 20 cm⁻¹ can't be told from an imaginary one. That vibration's kinetic energy is 61% Ag and 33% Hg.", "The electrons' response keeps r²SCAN's own gap, which is about 0.1 eV on its k-mesh, though a mesh can miss the band edges. Their part of r doesn't rest on the vibrations, and in its own best directions reaches 40.4 pm/V. Their refractive index at low frequency is 2.217 for light polarised along a, 2.409 along b and 2.204 along c.", "Spin–orbit coupling, which this response leaves out, closes the crystal's calculated gap, and if it closes the real one these values don't hold.", "The remaining notes are on the crystal's structure and ground state.", "Spin–orbit coupling takes the ground state's density of states at the Fermi level from 0.00 to 0.03 per eV per atom."]}, "run_times": {"this_property": ["r²SCAN DFPT Raman tensors and χ⁽²⁾ with their ground state (8 atoms, 5×5×5 k-mesh, 9×9×9 k-mesh for the density and further k-points of its own for the field's response): 5.2 min on 16 vCPUs (AMD EPYC).", "r²SCAN DFPT Γ-point phonons, permittivity and Born charges with their ground state (8 atoms, 360 k-points, further k-points of its own for the field's response): 8.4 min on 4 vCPUs (Intel Xeon 6975P-C).", "r²SCAN DFPT Γ-point phonons with their ground state (8 atoms, 1,536 k-points): 70 s on 16 vCPUs (AMD EPYC).", "Together these used 2.3 vCPU-hours."]}}